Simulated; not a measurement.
{"formula": "AgMnSe2", "space_group": "Pm", "property": "refractive index and optical absorption", "method": {"name": "r²SCAN by independent particles, moved to HSE06's gap, without excitons, local fields, phonons or spin–orbit coupling", "program": "dft", "known_error": "We have no test on magnets, and in our tests on 54 other crystals with direct gaps over 1.2 eV, it missed the refractive index measured below the gap by 3% on average."}, "notes": ["In a magnet one shift for all transitions is crude, and those within an ion's own shell, which colour many such crystals, are missing.", "HSE06 can hold up moments and open a false gap in a compound that is really a metal, as many with one d electron or a mixed valence are.", "The onsets share the error of HSE06's gap. In our tests on 44 magnetic insulators of 3d metals, HSE06 missed the measured gap, mostly an edge of absorption, by 0.7 eV on average, and was usually too wide.", "Coordinates of k are in the reciprocal axes of the conventional cell.", "The remaining notes are on the crystal's structure and ground state.", "r²SCAN can choose the wrong magnetic order, or give one to a crystal that really has none."], "caution": "The crystal's structure or ground state is in some doubt; see the notes after the results.", "values": {"refractive_index_at_long_wavelengths": 3.38, "electronic_permittivity": 11.4, "refractive_index_at_589_nm": 3.74, "refractive_index_at_589_nm_by_polarisation": {"at 41° from a": 3.69, "along b": 4.14, "at 30° from c": 3.57}, "birefringence_at_long_wavelengths": 0.604, "birefringence_at_589_nm": 0.567, "abbe_number": null, "onset_of_direct_absorption_at_1_per_μm_eV": 1.22, "onset_above_band_gap_eV": 0.61, "onset_of_direct_absorption_at_10_per_μm_eV": 1.57, "direct_absorption_at_589_nm_per_μm": 29, "efficiency_of_an_ideal_solar_cell_0.5_μm_thick_by_direct_absorption_percent": 12.3}, "structure": {"cell": {"a": 6.33, "b": 3.537, "c": 8.003, "beta": 100.76}, "sites": [["Ag", "1a", 0, 0, 0], ["Ag", "1b", 0.3753, 0.5, 0.1438], ["Mn", "1a", 0.0455, 0, 0.375], ["Mn", "1b", 0.1362, 0.5, 0.7275], ["Se", "1a", 0.381, 0, 0.8779], ["Se", "1a", 0.8633, 0, 0.6441], ["Se", "1b", 0.3188, 0.5, 0.4606], ["Se", "1b", 0.8234, 0.5, 0.2014]], "relaxed_in": "r²SCAN", "starting_structure": "a calculated one from the Alexandria database"}, "ground_state": {"method": "r²SCAN", "program": "dft", "energy_above_hull_meV_per_atom": 37, "magnetic_order": "ferrimagnetic"}, "notes_on_the_results": {"notes": ["Every transition is moved up by 0.47 eV, which makes the least direct gap 1.06 eV, as in HSE06. The band gap in HSE06 is 0.61 eV, and without phonons nothing is absorbed between the two.", "The transition across r²SCAN's least direct gap, at a point near k = (0.5, 0.24, −0.01), is weak: its Kane energy 2|p|²/m is 0.07 eV, as a mean over polarisations. The first transition at that point whose mean Kane energy is 1 eV or more lies 1.35 eV higher.", "Some polarisation reaches 1 per μm at 1.09 eV, and at 1.34 eV all of them do, a spread of 0.25 eV. The first polarisation lies at 5° from c and the last along b, 90° apart.", "Up to 8 eV, the mean ε₂, smoothed by 0.1 eV, has peaks of 11 at 1.9 eV and 12 at 3.1 eV.", "Light of 589 nm lies above the direct gap, so the index there is the real part of a complex one, which we haven't tested and which can change fast with the wavelength. The mean index doesn't rise from 656 nm to 486, where it is 3.70 and 3.35, so it has no Abbe number.", "Sunlight (AM1.5G) offers 62.0 mA/cm² above the band gap of 0.61 eV, of which a film 500 nm thick on a mirror, with no reflection at its front, absorbs 41.0 by direct transitions. With only the radiative loss of a perfect absorber with that gap, a film's efficiency would be 12.3%. With so indirect a gap a real film also absorbs with a phonon's help, as silicon does, and could be far more efficient.", "The remaining notes are on the crystal's structure and ground state.", "Another structure of this formula, one built by analogy with a form of AgCrSe₂, in space group R3m, lies 7 meV per atom below the crystal.", "Its opposed Mn moments are equal, as in an antiferromagnet, and it counts as ferrimagnetic only because no symmetry relates their sites.", "Calculated moments can open a gap as narrow as this crystal's in one that is really a metal, as r²SCAN's do in TaSe₂, though a real gap may also be wider."]}, "run_times": {"this_property": ["HSE06 single point with band energies, 2 runs (8 atoms, 50 k-points, bands at 10 k-points, spin-polarised): 43 to 70 s each on 16 vCPUs.", "PBEsol+U single point, 2 runs (8 atoms, 18 k-points, spin-polarised): 14 to 16 s each on 4 vCPUs (Intel Xeon).", "PBEsol+U search for the lowest filling of the orbitals (8 atoms, 18 k-points, spin-polarised, light settings): 22 s on 4 vCPUs (Intel Xeon).", "r²SCAN single point with independent-particle optics (8 atoms, 216 k-points, 108-point k-mesh for the optics, 110 bands, k·p interpolation between the k-points, spin-polarised): 75 s on 16 vCPUs (Intel Xeon).", "r²SCAN single point with independent-particle optics (8 atoms, 216 k-points, 1 k-point for the optics, 23 empty bands, spin-polarised): 75 s on 16 vCPUs (Intel Xeon).", "Together these used 74 vCPU-minutes."]}}